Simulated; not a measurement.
{"formula": "EuB6", "space_group": "Pm-3m", "property": "the thermal expansion, the Grüneisen parameter, and the volume and bulk modulus when warm", "method": {"name": "quasi-harmonic phonons, starting from the crystal as relaxed in r²SCAN", "program": "The DFT code; the learned potential PET-OMat", "settings": {"functional": "PBEsol", "axes": false}, "run_in": "PBEsol", "by_quantity": ["bulk modulus: PBEsol, Reuss's bound at 300 K, on the crystal relaxed again in that", "Grüneisen parameter, linear thermal expansion: PBEsol, quasi-harmonic to first order, at 300 K, on the crystal relaxed again in that", "heat capacity: PBEsol, quasi-harmonic to first order, at constant pressure, with the electrons' part, if any, at 300 K, on the crystal relaxed again in that", "mean linear thermal expansion: PBEsol, quasi-harmonic to first order, on the crystal relaxed again in that"], "in_general": "Phonons at a few wavevectors are calculated with the crystal pulled and pushed, after relaxing it in the chosen functional. Grüneisen's relation gives the expansion, at the volume of 0 K. Further anharmonicity and magnetic disorder are left out. For 50 simple crystals at 300 K, PBEsol and r²SCAN were typically 5–10% off measurement, and one time in ten a quarter off (Adachi, 2009; Corruccini and Gniewek, 1961; others). The DFT code gives the forces and stresses. Our own scripts take the compliance and the phonons by finite differences, and sum over the modes. Learned potentials, on structures that they relaxed, usually guide the choice of wavevectors and swelling.", "caveats": ["Learned potentials only chose its wavevectors and screened its stability.", "This first-order formula was chosen here over the full quasi-harmonic one because it matched measured expansions better, and this crystal may have been among those compared."]}, "values": {"mean_linear_thermal_expansion_at_300_K_by_PBEsol_in_10⁻⁶/K": 5.3, "mean_linear_thermal_expansion_from_300_to_1000_K_by_PBEsol_in_10⁻⁶/K": 7.2, "mean_Grüneisen_parameter_at_300_K_by_PBEsol": 1.07, "thermal_pressure_coefficient_at_300_K_by_PBEsol_in_MPa/K": 2.43, "Reuss_bulk_modulus_at_300_K_by_PBEsol_in_GPa": "152.5 (and 158.8 at 0 K without vibrations)", "heat_capacity_at_constant_pressure_at_300_K_by_PBEsol_in_J/(K·mol_of_atoms)": 13.9, "volume_at_300_K_with_vibrations_by_PBEsol_in_Å³_per_atom": "10.17 (and 10.04 without them)", "mean_linear_thermal_expansion_at_300_K_in_the_full_quasi-harmonic_approximation_by_PBEsol_in_10⁻⁶/K": 5.4, "share_of_the_positive_part_of_the_expansion_at_300_K_that_modes_with_a_negative_Grüneisen_parameter_cancel_by_PBEsol_in_%": 2}, "structure": {"cell": {"a": 4.153}, "sites": [["Eu", "1a", 0, 0, 0], ["B", "6f", 0.2016, 0.5, 0.5]], "relaxed_in": "r²SCAN", "starting_structure": "a measured one from the Crystallography Open Database"}, "notes_on_the_results": {"notes": ["Thermal expansion, quasi-harmonic to first order, in the DFT code with PBEsol, after relaxing the crystal again in that method, to 10.04 Å³ per atom. Its largest moment there is 6.65 μB, where r²SCAN gave 6.73. The phonons are frozen waves at 3 special wavevectors, in supercells of up to 28 atoms, with the crystal pulled and pushed by up to 0.8%. As a check, a set that samples the zone more coarsely (one special wavevector, in a supercell of 28 atoms) gives a mean coefficient of 5.3 × 10⁻⁶/K and a mean Grüneisen parameter of 1.08. Both sets were chosen by the learned potential PET-OMat, which gives 8.0 × 10⁻⁶/K for the mean coefficient, on a structure that the potential relaxed and DFT didn't.", "At 300 K the mean linear coefficient is 5.3 × 10⁻⁶/K. The mean coefficient is 3.0 at 100 K, 4.1 at 200 K, 6.2 at 400 K, 6.8 at 500 K, 7.6 at 700 K, 8.1 at 1000 K and 8.3 at 1300 K, and averages 7.2 from 300 to 1000 K. The modes and the stiffness are kept as at 0 K, so a real crystal's coefficient usually rises further when hot.", "At 300 K the coefficient is the mean Grüneisen parameter, 1.07, times the heat capacity, 2.27 J/(K cm³), over three times the bulk modulus, 153.9 GPa by Reuss's bound, all at the volume that zero-point motion gives at 0 K. The first two multiply to the thermal pressure coefficient, by which the pressure rises at fixed volume: 2.43 MPa/K. The full quasi-harmonic approximation, which lets the crystal soften as it swells and here, as a simplification, takes each frequency as a straight line in the strain, gives 5.4 × 10⁻⁶/K, which is no surer.", "The lowest third of the modes, at 213 cm⁻¹ on average and with 57% of their kinetic energy on B, have a Grüneisen parameter of 1.38, and add 3.6 × 10⁻⁶/K to the mean coefficient. For the middle third (602 cm⁻¹, 100% on B) those are 0.69 and 1.1, and for the highest (983 cm⁻¹, 100% on B) 0.97 and 0.6. In the coarser set of wavevectors the parameters differ from these by up to 0.02, and the frequencies by up to 5%. The electrons add −0.1 × 10⁻⁶/K to the mean coefficient. Modes with a negative Grüneisen parameter cancel 2% of what the rest adds. In the coarser set that share is 1%.", "Zero-point motion changes the static crystal's volume by +1.06%, and warming to 300 K by a further +0.30%, which makes 10.17 Å³ per atom. That takes the bulk modulus from the static crystal's 158.8 GPa to 152.5. The heat capacity at 300 K is 13.9 J/(K·mol of atoms) at constant volume, and 13.9 at constant pressure. Of each, 0.2 is the electrons'.", "The calculated modes' frequencies follow, in cm⁻¹ at the volume of 0 K, with each one's Grüneisen parameter under an even pressure in brackets. At q = (1/4, 0, 0), which stands for 25.0% of the zone: 2 × 57 (2.13), 85 (2.20), 2 × 165 (1.42), 315 (1.32), 2 × 465 (0.63), 514 (1.16), 2 × 556 (0.36), 575 (−0.07), 744 (0.84), 2 × 757 (0.87), 852 (0.91), 2 × 889 (0.90), 1133 (1.30), 1142 (1.34), 1254 (1.41). At q = (1/2, 1/4, 0), which stands for 50.0% of the zone: 69 (3.10), 77 (2.61), 93 (2.00), 242 (0.32), 302 (0.02), 377 (0.97), 417 (−0.10), 476 (1.07), 488 (0.28), 564 (0.74), 569 (0.78), 578 (0.40), 734 (0.90), 744 (0.91), 750 (0.96), 804 (0.77), 901 (0.88), 930 (0.80), 1137 (1.31), 1154 (1.37), 1219 (1.37). At q = (1/2, 1/2, 1/4), which stands for 25.0% of the zone: 76 (2.76), 2 × 85 (2.38), 206 (−1.14), 2 × 307 (−0.03), 449 (0.48), 2 × 555 (0.72), 595 (0.59), 2 × 609 (0.62), 734 (1.13), 2 × 735 (1.00), 758 (0.71), 837 (0.78), 963 (0.94), 2 × 1162 (1.33), 1181 (1.33). Here q is in the reciprocal axes of the conventional cell.", "In DFT the crystal is stable at the wavevectors that were calculated, near the volume that zero-point motion gives it, and hasn't been tested elsewhere. The electrons are smeared by 0.25 eV, which can hide an instability that comes from states near the Fermi level. The crystal is stable throughout the zone in the learned potential PET-OMat, on a structure that the potential relaxed and DFT didn't. Left out are defects, melting and other changes of phase, and any anharmonicity beyond the modes' shift with strain. The spins keep their order at 0 K, so what its loss does to the volume, which makes Invar and other magnets shrink, is left out too. Eu keeps one valence at every temperature here, though in some real metals that changes, and the volume with it."]}, "run_times": {"this_calculation": ["PBEsol single point, 10 runs (7 atoms, spin-polarised): from 1 s (128 k-points) to 4 s (1,372 k-points) on 4 vCPUs (AMD EPYC), summing to 36 s.", "PBEsol single point, 18 runs (28 atoms, spin-polarised): from 28 s to 2.0 min (both of those: 96 k-points) on 16 vCPUs, summing to 18 min.", "PBEsol relaxation (7 atoms, 9×9×9 k-mesh, spin-polarised, 5 steps): 7 s on 4 vCPUs (AMD EPYC).", "The learned potential PET-OMat, relaxation, and quasi-harmonic phonons in supercells (7-atom unit cell): 45 s on 4 vCPUs (AMD EPYC).", "Together these used 4.9 vCPU-hours."]}}